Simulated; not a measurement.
{"formula": "Ta2Co3Ir3", "space_group": "Pmmm", "property": "electric field gradients and quadrupole couplings", "method": {"name": "r²SCAN", "program": "dft", "known_error": "These runs use the DFT code's usual PAW data, as the ground state did."}, "notes": ["The gradients are for atoms at rest. Vzz is the tensor's principal value of largest size. A coupling is the size of eQVzz/h, for the isotope's tabulated quadrupole moment Q (Stone, IAEA, INDC(NDS)-0833, 2021). A site's number counts its element's sites in the structure's order.", "Spin–orbit coupling is left out, which can move the gradients at and beside Ta and Ir. In our tests it moved some heavy elements' by next to nothing, and Bi's in Bi₂Se₃ by over half.", "The gradients are those of the magnetic state, whose order, uneven filling of the orbitals or slight distortion can give a site a gradient or an asymmetry that the structure's symmetry forbids. Where it makes a site's atoms differ, the largest is given. An NQR line leaves out the hyperfine field of that order, which would split it.", "The remaining notes are on the crystal's structure and ground state.", "r²SCAN puts the magnetic metals Cr, Fe and Co too low in energy beside many of their compounds, so one that has been made can seem unstable, most of all where that element is among its competing phases.", "r²SCAN can give a metal moments that are too large, or that the real one lacks, and can choose the wrong order."], "caution": "Some of these results are doubtful; see the notes after them.", "values": {"sites": {"Ta": {"Vzz_1e21_V_per_m2": 5.29, "asymmetry": 0.93, "isotope": "181Ta", "quadrupole_coupling_size_MHz": 405, "highest_NQR_line_MHz": 78.8}, "Co1": {"Vzz_1e21_V_per_m2": 2.95, "asymmetry": 0.97, "isotope": "59Co", "quadrupole_coupling_size_MHz": 30.0, "highest_NQR_line_MHz": 5.77}, "Co2": {"Vzz_1e21_V_per_m2": -2.29, "asymmetry": 0.57, "isotope": "59Co", "quadrupole_coupling_size_MHz": 23.3, "highest_NQR_line_MHz": 4.82}, "Ir1": {"Vzz_1e21_V_per_m2": 9.19, "asymmetry": 0.4, "Vzz_axis": "along c", "isotope": "191Ir", "quadrupole_coupling_size_MHz": 181, "highest_NQR_line_MHz": 93.0}, "Ir2": {"Vzz_1e21_V_per_m2": -6.17, "asymmetry": 0.29, "Vzz_axis": "along a", "isotope": "191Ir", "quadrupole_coupling_size_MHz": 122, "highest_NQR_line_MHz": 61.8}, "Ir3": {"Vzz_1e21_V_per_m2": 10.2, "asymmetry": 0.04, "Vzz_axis": "along c", "isotope": "191Ir", "quadrupole_coupling_size_MHz": 202, "highest_NQR_line_MHz": 101}}}, "structure": {"cell": {"a": 3.807, "b": 3.829, "c": 7.468}, "sites": [["Ta", "2q", 0, 0, 0.244], ["Co", "1b", 0.5, 0, 0], ["Co", "2t", 0.5, 0.5, 0.2467], ["Ir", "1d", 0.5, 0, 0.5], ["Ir", "1e", 0, 0.5, 0], ["Ir", "1g", 0, 0.5, 0.5]], "relaxed_in": "r²SCAN", "starting_structure": "a calculated one from the Alexandria database"}, "ground_state": {"method": "r²SCAN", "program": "dft", "energy_above_hull_meV_per_atom": 20, "magnetic_order": "antiferromagnetic"}, "notes_on_the_results": {"notes": ["At Ir3, a coarser mesh of k-points changes the gradient by 5%.", "By Löwdin's projections in the DFT code, Ir1's d orbitals hold 7.96 electrons, and dxy + dx²−y² − (dxz + dyz)/2 − dz² is −0.06, with z along the axis of Vzz; Ir2's d orbitals hold 7.99 electrons, and dxy + dx²−y² − (dxz + dyz)/2 − dz² is −0.07, with z along the axis of Vzz; Ir3's d orbitals hold 7.96 electrons, and dxy + dx²−y² − (dxz + dyz)/2 − dz² is −0.07, with z along the axis of Vzz. These counts move charge from anions to cations, so they compare only between sites with like neighbours, and to about 0.03 electron. A positive imbalance makes Vzz more positive, but uneven p orbitals, which aren't counted, often outweigh it.", "The gradient at Ir1, Ir2 and Ir3 is less sure than the known error says.", "At Ta, Co1 and Co2, a coarser mesh of k-points may change the gradient by up to a quarter, or by 0.04 × 10²¹ V/m² where it is small.", "Where the asymmetry is near 1, Vzz's sign and axis say little."]}, "run_times": {"this_property": ["r²SCAN single point with electric field gradients (16 atoms, 864 k-points, spin-polarised): 12 min on 16 vCPUs (Intel Xeon).", "r²SCAN single point with electric field gradients on a coarser k-mesh as a check (16 atoms, 392 k-points, spin-polarised): 51 s on 16 vCPUs (Intel Xeon).", "r²SCAN single point (16 atoms, 400 k-points, spin-polarised): 65 s on 16 vCPUs (AMD EPYC).", "Together these used 3.7 vCPU-hours."]}}